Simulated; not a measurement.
{"formula": "LaAu2Sn", "space_group": "Fm-3m", "property": "orbital make-up of the electronic states", "method": {"name": "r²SCAN, with Löwdin's projections of the states", "program": "our DFT code", "known_error": "In our tests on 61 crystals, our DFT code and VASP agreed within 0.05 eV on a centre and 1 point on a share nine times in ten, but another choice of orbitals often changes a share by 10 to 60% of itself, and typically moves a centre by 0.1 eV, or by 0.3 for an early metal's d and 0.7 for a metal's p."}, "notes": ["Our DFT code projects the states on free atoms' orbitals, made orthogonal by Löwdin's method, and our own script averages over energy, so counts and shares are approximate.", "A shell's centre is the mean energy of the middle 80% of its filled states, over all its element's atoms, and its marks are the means around their 10% and 90% points. Its count includes its share of the bonds, so a formally empty shell has one too.", "Energies are from the Fermi level, and states are counted down to −12 eV, or −17 for La 5d, Sn 5s and Sn 5p. A shell may have gaps between its marks, so its centre is a mean and needn't be a level. Weight in a distant band can pull a mark far out, and the centre too.", "Densities of states are of both spins, and are converged to about 5%, except beside narrow peaks and in dips. Those at the Fermi level are averaged over about 0.1 eV, so beside a steep edge they take in its tail.", "The rest of the states lies in shells that aren't named, such as most elements' outer s, or in no orbital, as between the atoms. Most metals' empty p shells aren't projected on, so their neighbours' counts and shares take in part of that weight.", "The d shell of La is wide enough to take in part of the neighbours' states, so its weight in the filled states and at the Fermi level can be too high.", "The f shell of La is empty in the free atom, so its count is mixed in from other states, and its weight in the filled states and at the Fermi level depends much on the projection.", "These states are calculated without spin–orbit coupling, which would split Au 5d and Sn 5p."], "values": {"filled_shells": {"La 5d": {"electrons_per_atom": 2.3, "centre_eV": -3.11, "lower_mark_eV": -6.5, "upper_mark_eV": -0.5}, "La 4f": {"electrons_per_atom": 0.2, "centre_eV": -2.51, "lower_mark_eV": -5.1, "upper_mark_eV": -0.2}, "Au 5d": {"electrons_per_atom": 9.6, "centre_eV": -4.62, "lower_mark_eV": -5.4, "upper_mark_eV": -3.6}, "Sn 5s": {"electrons_per_atom": 1.6, "centre_eV": -7.18, "lower_mark_eV": -8.7, "upper_mark_eV": -2.3}, "Sn 5p": {"electrons_per_atom": 2.8, "centre_eV": -2.85, "lower_mark_eV": -5.7, "upper_mark_eV": -0.5}}, "states_at_the_fermi_level_per_eV_per_atom": 0.38, "mean_states_per_eV_per_atom_in_ranges_from_the_fermi_level": {"−1.5 to 0 eV": 0.47, "−0.3 to 0 eV": 0.36, "0 to 0.3 eV": 0.44, "0 to 1.5 eV": 0.43}, "shares_at_the_fermi_level_percent": {"Sn 5p": 32, "La 5d": 28, "Au 5d": 8, "La 4f": 8, "Sn 5s": 4, "the rest": 21}, "states_at_the_fermi_level_per_eV_per_atom_of_its_element": {"La 5d": 0.43, "La 4f": 0.12, "Au 5d": 0.06, "Sn 5s": 0.056, "Sn 5p": 0.48}}, "structure": {"cell": {"a": 7.225}, "sites": [["La", "4a", 0, 0, 0], ["Au", "8c", 0.25, 0.25, 0.25], ["Sn", "4b", 0.5, 0.5, 0.5]], "relaxed_in": "r²SCAN", "starting_structure": "a calculated one from the Materials Project"}, "ground_state": {"method": "r²SCAN", "program": "our DFT code", "energy_above_hull_meV_per_atom": 42, "magnetic_order": "none"}, "notes_on_the_results": {"notes": ["Within 1.5 eV of the Fermi level the density of states, per eV and atom and averaged over about 0.1 eV, is highest (0.68) at −0.90 eV. It stays above half of that from −1.43 to +0.62 eV. Within 1.5 eV of the Fermi level it is lowest (0.19) at +0.80 eV.", "The remaining notes are on the crystal's structure and ground state.", "Another structure of this formula, one from OQMD in space group P6_3/mmc, lies 41 meV per atom below the crystal."]}, "run_times": {"this_property": ["Our DFT code, r²SCAN single point with density of states (4 atoms, 9×9×9 k-mesh, 16×16×16 k-mesh for the density of states): 31 s on 4 vCPUs (Intel Xeon)."]}}